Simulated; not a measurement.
{"formula": "MnMoF5", "space_group": "C2/c", "property": "electronic permittivity and Born charges", "method": {"name": "HSE06 perturbation theory, with the ions held, on the structure from r²SCAN+U (U = 1.7 eV on Mn and 2.7 eV on Mo), in its magnetic order", "program": "dft", "known_error": "In our tests of HSE06 on 15 magnetic insulators, beside four in which it gave no value or didn't finish, the electronic permittivity was typically 6% from the measured one, and no crystal's mean error was much over 10%, except in two compounds of Eu, whose values were 20 and 51% too high, but no tested crystal had a moment on a 4d or 5d metal."}, "notes": ["The indices and the reflectance, at normal incidence, hold well below the gap and above the vibrations, and the polarisability is by Clausius and Mossotti's relation. A single permittivity is a mean over directions, and the single index and the reflectance follow from the mean electronic permittivity. The principal indices are listed lowest first, and the birefringence is their spread.", "Tensors have x along a and y in the plane of a and b, and a Born tensor is that of the atom at its site's listed position, with a row for each direction of the field. An element's sites are numbered in the structure's order.", "The structure's stability wasn't tested in HSE06.", "The remaining notes are on the crystal's structure and ground state.", "The gap in r²SCAN+U may be too narrow, but a U on Mo or W can also open a gap in a crystal that is really a metal.", "r²SCAN+U can choose the wrong magnetic order, or give one to a crystal that really has none."], "caution": "The crystal's structure or ground state is in some doubt; see the notes after the results.", "values": {"electronic_permittivity": 2.4, "refractive_index": 1.55, "principal_refractive_indices": [1.53, 1.553, 1.564], "birefringence": 0.034, "reflectance_below_the_gap": 0.046, "electronic_polarisability_Å3_per_formula_unit": 7.72, "electronic_permittivity_tensor": [[2.42, 0, 0.05], [0, 2.41, 0], [0.05, 0, 2.37]], "born_charges_e": [{"site": "Mn", "mean": 2.56, "tensor": [[2.7, 0, 0.13], [0, 2.57, 0], [0.2, 0, 2.4]]}, {"site": "Mo", "mean": 3.36, "tensor": [[3.33, -0.33, 0.21], [-0.15, 3.49, 0.21], [0.17, 0.29, 3.26]]}, {"site": "F1", "mean": -1.19, "tensor": [[-0.73, 0, 0.67], [0, -0.98, 0], [0.66, 0, -1.86]]}, {"site": "F2", "mean": -1.19, "tensor": [[-0.66, -0.23, 0.19], [-0.15, -1.93, 0.26], [0.19, 0.31, -0.97]]}, {"site": "F3", "mean": -1.18, "tensor": [[-1.99, -0.13, -0.7], [-0.09, -0.61, -0.04], [-0.7, -0.06, -0.93]]}]}, "structure": {"cell": {"a": 8.867, "b": 6.576, "c": 7.69, "beta": 114.87}, "sites": [["Mn", "4e", 0, 0.4735, 0.25], ["Mo", "4a", 0, 0, 0], ["F", "4e", 0, 0.1221, 0.25], ["F", "8f", 0.0219, 0.3062, 0.9603], ["F", "8f", 0.25, 0.4538, 0.3615]], "relaxed_in": "r²SCAN+U (U = 1.7 eV on Mn and 2.7 eV on Mo)", "starting_structure": "a calculated one from the Alexandria database"}, "ground_state": {"method": "r²SCAN+U", "program": "dft", "energy_above_hull_meV_per_atom": 38, "magnetic_order": "ferrimagnetic", "kind_of_order_is_decided_in_this_method": false}, "notes_on_the_results": {"notes": ["The remaining notes are on the crystal's structure and ground state.", "The magnetic order is undecided, since the lowest states are too close to rank with confidence.", "The gap depends on the order: in r²SCAN+U and on the same k-points, another state, with opposed spins and no net moment, has a gap that is 0.10 eV wider."]}, "run_times": {"this_property": ["HSE06 single point (14 atoms, 16 k-points, spin-polarised): 24 s on 16 vCPUs (Intel Xeon).", "HSE06 DFPT permittivity and Born charges with their ground state (14 atoms, 16 k-points, further k-points of its own for the field's response, spin-polarised): 9.4 min on 16 vCPUs (Intel Xeon).", "Together these used 2.6 vCPU-hours."]}}